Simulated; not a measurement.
{"formula": "Li6Sn2O7", "space_group": "P-1", "property": "spin–orbit splittings at the band edges", "method": {"name": "r²SCAN with spin–orbit coupling", "program": "dft", "known_error": "In our tests on 11 semiconductors with no atom heavier than tellurium, r²SCAN's split-off energies were typically 5% under the measured ones (in Carrier and Wei, arXiv:cond-mat/0403409), while its gaps are usually too narrow, and its spin splittings have had only one test against measurement (Sakano et al., arXiv:1205.3005)."}, "notes": ["The bands, and so the gap, were made self-consistent with spin–orbit coupling, with no atom moved.", "The crystal has an inversion, which with time reversal keeps every level twofold, so no band's spins are split.", "Coordinates of k are in the reciprocal axes of the conventional cell.", "The remaining notes are on the crystal's structure and ground state.", "The gap in r²SCAN is typically 20 to 30% too narrow, by our tests."], "structure": {"cell": {"a": 5.234, "b": 5.254, "c": 5.957, "alpha": 72.48, "beta": 88.84, "gamma": 79.25}, "sites": [["Li", "2i", 0.1296, 0.2831, 0.1698], ["Li", "2i", 0.1327, 0.3317, 0.6742], ["Li", "2i", 0.4344, 0.7368, 0.5604], ["Sn", "2i", 0.357, 0.7554, 0.0689], ["O", "1a", 0, 0, 0], ["O", "2i", 0.2382, 0.5153, 0.3659], ["O", "2i", 0.2702, 0.5155, 0.8743], ["O", "2i", 0.4956, -0.0002, 0.2353]], "relaxed_in": "r²SCAN", "starting_structure": "a calculated one from the Open Quantum Materials Database"}, "values": {"r²SCAN_gap_without_the_coupling_eV": 3.58, "r²SCAN_gap_with_the_coupling_eV": 3.59, "valence_top_at": "zone-boundary point k = (0.5, 0, −0.5)", "conduction_bottom_at": "Γ", "valence_spin_splitting_meV": 0, "valence_spin_splitting_coefficient_α_eV_Å": 0, "conduction_spin_splitting_meV": 0, "conduction_spin_splitting_coefficient_α_eV_Å": 0}, "ground_state": {"method": "r²SCAN", "program": "dft", "energy_above_hull_meV_per_atom": 11, "magnetic_order": "none"}, "notes_on_the_results": {"notes": ["Without the coupling, neither edge is a threefold level that lies clear of the other bands, so no split-off energy is given."]}, "run_times": {"this_property": ["r²SCAN+SOC single point with band energies (15 atoms, 72 k-points, with a search for the band edges over many further k-points): 12 s on 16 vCPUs (Intel Xeon)."]}}